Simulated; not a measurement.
{"formula": "K3Ag2PdCl9", "space_group": "P-3m1", "property": "relaxed structure and formation energy", "method": {"name": "r²SCAN+rVV10", "program": "dft", "known_error": "On compounds with a large volume per atom in our tests, it missed measured formation enthalpies by 0.06 eV per atom and volumes by 1.7% on average. Its competing phases and elements may have used any of our builds. Put on one zero, their energies agreed within 0.13 meV per atom in nine of ten, but about one magnetic run in fifty ended in another state."}, "notes": ["A learned potential took the relaxation's first steps, and DFT finished it. No distortion of lower symmetry was looked for, except any that an order of spins or orbitals brings, so the crystal may be unstable against one.", "The hull is built from a list of measured and predicted phases of these elements, in the same method. Most of those were relaxed by a learned potential and then loosely by DFT, which in a few left the potential's cell as it was.", "In our tests the cohesive energies of 22 transition metals missed by 0.4 eV per atom on average, and a compound carries its elements' errors in proportion.", "The states at the Fermi level are averaged over about 0.1 eV.", "A label such as K1 counts that element's sites, in the structure's order.", "The formation energy is relative to bcc K, fcc Ag, fcc Pd (ferromagnetic in r²SCAN+rVV10, unlike the real metal; the moments lower that metal by about 10 meV per Pd atom) and Cl₂ molecules.", "Our list of phases has no other structure of this formula, so none was compared.", "r²SCAN+rVV10 puts Cu's and Ag's filled d levels too high, so such a compound's gap is typically 1 to 2 eV too narrow, and can close."], "structure": {"cell": {"a": 7.079, "c": 8.606}, "sites": [["K", "1a", 0, 0, 0], ["K", "2d", "1/3", "2/3", 0.3106], ["Ag", "2d", "1/3", "2/3", 0.8258], ["Pd", "1b", 0, 0, 0.5], ["Cl", "3e", 0.5, 0, 0], ["Cl", "6i", 0.1598, 0.8402, 0.659]], "relaxed_in": "r²SCAN+rVV10", "before_relaxation": {"source": "a calculated one from the Alexandria database", "space_group": "P-3m1", "cell": {"a": 7.221, "c": 8.748}, "sites": [["K", "1a", 0, 0, 0], ["K", "2d", "1/3", "2/3", 0.3068], ["Ag", "2d", "1/3", "2/3", 0.826], ["Pd", "1b", 0, 0, 0.5], ["Cl", "3e", 0.5, 0, 0], ["Cl", "6i", 0.1586, 0.8414, 0.6592]]}}, "values": {"formation_energy_eV_per_atom": -1.358, "energy_above_hull_meV_per_atom": 6, "cohesive_energy_eV_per_atom": 3.05, "band_gap_eV": 0.0, "states_at_fermi_level_per_eV_per_atom": 0.16, "unenhanced_sommerfeld_coefficient_mJ_per_K2_per_mol_of_atoms": 0.39, "density_g_per_cm3": 3.37, "volume_Å3_per_atom": 24.9, "magnetic_order": "none", "dimensions_of_bonding": 3, "is_polar": false, "nearest_neighbours_Å": {"Pd–Cl": 2.39, "Ag–Cl": 2.53, "K–Cl": 3.36}, "neighbours": {"K1": "12 Cl (6 at 3.53 and 6 at 3.54 Å) [KCl₁₂ cuboctahedron]", "K2": "12 Cl (3 at 3.36, 6 at 3.55 and 3 at 3.68 Å) [KCl₁₂ cuboctahedron]", "Ag": "6 Cl (3 at 2.53 and 3 at 2.57 Å) [AgCl₆ octahedron]", "Pd": "6 Cl at 2.39 Å [PdCl₆ octahedron]", "Cl1": "2 Ag at 2.53 Å (180° apart) and 4 K (2 at 3.36 and 2 at 3.54 Å)", "Cl2": "1 Pd at 2.39 Å, 1 Ag at 2.57 Å (Pd–Cl–Ag 179°) and 4 K (1 at 3.53, 2 at 3.55 and 1 at 3.68 Å)"}, "lowest_mixture_of_other_formulas": [{"formula": "K2PdCl6", "space_group": "Fm-3m", "share_of_atoms": 0.6, "formation_energy_eV_per_atom": -1.465, "structure_is_from": "the Materials Project"}, {"formula": "AgCl", "space_group": "Fm-3m", "share_of_atoms": 0.267, "formation_energy_eV_per_atom": -0.673, "structure_is_from": "the Materials Project"}, {"formula": "KCl", "space_group": "Fm-3m", "share_of_atoms": 0.133, "formation_energy_eV_per_atom": -2.288, "structure_is_from": "the Materials Project"}], "energy_above_that_mixture_meV_per_atom": 6}, "notes_on_the_results": {"notes": ["Through its 6 Cl, Ag shares corners with 3 Ag (Ag–Cl–Ag 180°) and 3 Pd. Through its 6 Cl, Pd shares corners with 6 Ag. That count leaves out K.", "No lower state came from starting with parallel or opposed spins. The first, coarse run had moments, which died in the relaxation.", "It has no gap, as the valence and conduction bands overlap, by at least 0.21 eV."]}, "run_times": {"relaxation_and_ground_state": ["The learned potential PET-MAD, first guess at the structure, which DFT may not use (15 atoms): 17 s on 4 vCPUs (Intel Xeon).", "r²SCAN+rVV10 single point, 7 runs (15 atoms): from 9 s (4×4×4 k-mesh, light settings) to 25 s (4×4×4 k-mesh, spin-polarised, light settings) on 4 vCPUs (Intel Xeon), summing to 2.0 min.", "r²SCAN+rVV10 single point, 6 runs (30 atoms, 32 k-points, spin-polarised, light settings): 10 to 97 s each on 16 vCPUs (Intel Xeon), summing to 3.6 min.", "r²SCAN+rVV10 relaxation, 3 runs (15 atoms): from 16 s to 26 s (both of those: 135 k-points, spin-polarised, 6 steps) on 16 vCPUs (Intel Xeon), summing to 62 s.", "r²SCAN+rVV10 single point with band energies, 4 runs (15 atoms, 144 k-points): from 12 s (bands at 24 k-points) to 30 s (bands at 234 k-points) on 16 vCPUs (Intel Xeon), summing to 78 s.", "Together these used 1.7 vCPU-hours."]}}